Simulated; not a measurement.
{"material": "amorphous SiO₂/largely crystalline HfO₂ with an oxide layer of Y", "family": "dipole layers between amorphous silica and largely crystalline hafnia", "design": {"dopant": "Y", "codopant": null, "share": 50}, "added_cations_1e14_per_cm2": {"Y": 7.26}, "method": "Learned potentials made this structure. NEP89 quenched the two films, and PET-MAD relaxed them, and then, with every mass set to 25 u, melted the middle of the stack at 5000 K, held it at 3200 K for 4.5 ps, cooled it to 1400 K in 9 ps and then to 100 K, and relaxed it. r²SCAN at 500 eV (PAW, Γ point, dipole correction) then relaxed it for up to 12 steps, towards 0.12 eV/Å. Atoms tagged 0 stayed where the potentials put them, and those tagged 2 moved as one body. The undoped stacks' and crystalline oxides' values were calculated beforehand in the DFT code, with the same PAW files. A threshold shift is the vacuum step of a blank, which is the same stack with a layer of HfO₂, less this stack's.", "check_against_measurements": "This method missed its check: for six elements, differences between mean shifts were 0.32 V off, where 0.25 was allowed and predicting no change gives 0.44. That supports a large change's direction, and not its size. The other quantities are unchecked. Measured with Y alone, in other stacks: −0.14 V for 0.1 nm of its oxide, and −0.22 V for 0.7 nm (Zheng et al., IEEE Transactions on Electron Devices, 2022).", "limits": "There is no silicon channel, gate metal or fixed charge, and the layer was put at the interface by hand. The potentials have no explicit long-range electrostatics. PET-MAD's energies favour large dipoles more than r²SCAN's do, so it probably exaggerates differences between layers. The slab's free faces can set its gap. The melt's height is fixed by an assumed volume for each oxide, which the added thickness mostly repeats.", "note": "This is one small glass. Its step scatters from glass to glass by 0.6 to 1.2 V, depending on the layer, so only the mean of many is a prediction. A state's shares are as the DFT code divides it among the atoms, and another division would give other shares.", "zero_of_the_shifts": "The blank only adds HfO₂ to HfO₂, which should shift nothing, yet its vacuum step lies 0.26 ± 0.05 V from that of the stack with no layer, for an unknown cause. So the zero of these shifts is unsure by about that much, and those from the blank were mostly more negative than the measured ones.", "threshold_shift_of_all_cells_V": {"mean": -0.468, "standard_error": 0.07, "cells": 128, "mean_from_the_stack_with_no_layer": -0.203}, "r2SCAN": {"vacuum_step_hafnia_less_silica_eV": -1.257, "slab_gap_eV": 4.47, "highest_filled_state_shares": {"O": 0.95, "Si": 0.0, "Hf": 0.05, "Y": 0.0}, "lowest_empty_state_shares": {"O": 0.56, "Si": 0.02, "Hf": 0.31, "Y": 0.11}, "threshold_shift_V": -0.667, "largest_force_left_eV_per_angstrom": 0.035, "dopants": {"Y": {"effective_coordination_number": 5.22, "oxygen_bond_angstrom": 2.272, "share_of_its_oxygens_on_Si": 0.39, "share_of_its_oxygens_on_Hf": 0.57}}, "Si_O_Si_bridges": 45, "oxygens_on_one_Si": 7, "O_O_bonds": 0}, "structure_from_the_learned_potentials": {"cell_angstrom": [10.5, 10.5, 29.0], "elements": "O O O O O Si O Si O O O O Si O Si O Si O Si O O O O Si O Si Si Si O Si O O O Si O Si Si O Si Si O O Si O O Si O Si O O O O O O O Si Si O O O O Si O O O O O O Si O O Si O O O O Hf O Hf Hf Hf Hf O O O O O O O Hf O O O O O O Hf O Hf Hf O O O O O O Hf O O O O Hf O Hf O O O Hf O Hf O O O O Hf O O O O O Hf Hf Hf O O Hf Hf O O Hf O Hf Hf Hf O O O O O Y O O Y Y Y O O Y Y O O Y Y O", "tags": "11101000101010011001111111101001000111111101001000110011101000000100001011211122222121222121112122121111212211212121222222112212221211111211211211111111111111111111", "positions_angstrom": [[3.887, 2.126, 9.975], [2.461, 7.899, 10.016], [5.116, 6.689, 13.908], [7.817, 4.798, 7.942], [10.409, 3.741, 12.188], [1.522, 1.25, 6.191], [5.402, 3.393, 7.685], [4.64, 0.647, 6.322], [5.678, 0.176, 12.656], [2.52, 8.545, 5.371], [4.24, 4.563, 9.729], [1.077, 5.396, 6.672], [4.199, 0.719, 9.305], [9.558, 6.74, 7.903], [8.636, 4.002, 6.786], [9.218, 1.099, 8.979], [2.37, 8.161, 11.628], [3.071, 0.876, 6.077], [10.462, 2.067, 8.545], [3.642, 9.112, 12.057], [0.926, 8.764, 12.097], [7.507, 6.89, 9.499], [4.548, 4.912, 12.043], [9.492, 5.081, 11.794], [9.568, 10.469, 11.362], [9.818, 9.095, 12.201], [5.132, 9.562, 11.613], [1.106, 8.886, 6.089], [8.091, 5.033, 12.608], [4.436, 5.568, 5.69], [0.708, 10.421, 5.628], [0.611, 2.511, 9.99], [4.964, 9.688, 5.689], [10.241, 6.297, 6.484], [1.336, 2.779, 5.586], [6.413, 1.615, 12.236], [3.937, 5.881, 13.108], [7.386, 1.41, 10.936], [4.088, 3.551, 11.036], [8.483, 0.434, 10.233], [2.661, 6.828, 12.557], [9.362, 5.164, 10.154], [2.011, 4.146, 6.218], [7.758, 9.572, 9.689], [1.316, 8.785, 7.715], [4.153, 4.334, 8.17], [1.387, 1.648, 12.683], [5.995, 3.208, 6.161], [0.04, 7.7, 5.706], [4.352, 5.691, 7.311], [10.398, 6.237, 12.462], [5.197, 2.642, 11.987], [7.597, 3.036, 6.055], [9.241, 5.176, 5.816], [2.868, 10.296, 9.146], [1.104, 2.766, 11.546], [7.546, 8.173, 10.448], [9.753, 3.099, 7.527], [7.317, 1.955, 13.538], [5.626, 4.54, 5.296], [3.855, 8.33, 7.61], [4.02, 8.399, 5.98], [4.667, 7.1, 5.244], [5.421, 1.825, 5.557], [1.115, 1.322, 7.736], [5.163, 10.256, 10.193], [2.792, 3.655, 7.571], [5.012, 0.698, 7.907], [2.661, 8.774, 8.632], [3.067, 4.83, 5.176], [3.115, 5.142, 14.364], [8.626, 5.834, 8.872], [4.575, 2.94, 18.329], [7.183, 2.542, 18.888], [2.324, 2.074, 23.823], [6.003, 4.052, 15.905], [3.952, 9.706, 19.789], [7.422, 8.691, 18.975], [7.574, 8.472, 23.396], [2.322, 5.886, 22.3], [0.573, 8.473, 23.398], [0.574, 3.222, 23.398], [7.574, 6.999, 22.008], [9.333, 0.349, 20.01], [0.573, 9.724, 21.813], [8.043, 6.236, 15.287], [0.574, 1.75, 22.008], [5.825, 7.327, 23.822], [0.574, 4.473, 21.815], [9.46, 6.031, 16.676], [9.321, 9.766, 23.769], [3.73, 10.479, 17.958], [0.658, 5.971, 18.088], [8.772, 7.985, 11.512], [9.322, 2.074, 23.821], [9.357, 5.521, 20.268], [4.074, 8.472, 23.399], [7.572, 1.749, 22.007], [6.15, 2.334, 17.032], [5.823, 5.885, 22.3], [5.685, 7.453, 16.791], [2.191, 3.341, 19.141], [0.584, 8.774, 17.966], [2.169, 8.598, 19.859], [2.323, 7.325, 23.824], [0.994, 1.022, 18.13], [5.822, 0.636, 22.297], [9.323, 7.325, 23.823], [5.698, 0.328, 20.16], [2.352, 5.744, 20.16], [4.071, 4.472, 21.817], [0.718, 10.106, 19.546], [7.573, 9.723, 21.812], [2.318, 7.207, 18.423], [4.071, 9.722, 21.814], [10.098, 0.141, 15.896], [2.321, 9.767, 23.772], [2.323, 0.637, 22.298], [0.574, 7.0, 22.009], [9.323, 0.637, 22.297], [5.823, 2.076, 23.822], [5.823, 4.517, 23.774], [8.102, 2.334, 16.052], [7.856, 5.732, 18.046], [7.573, 3.221, 23.398], [4.074, 1.75, 22.009], [2.823, 7.941, 16.636], [4.073, 6.998, 22.012], [7.571, 4.472, 21.815], [2.32, 4.516, 23.775], [7.848, 4.333, 19.549], [9.324, 5.886, 22.299], [7.435, 0.149, 19.232], [0.21, 7.27, 15.543], [9.69, 3.581, 18.605], [0.961, 9.133, 16.042], [3.93, 4.447, 19.555], [9.323, 4.515, 23.771], [2.408, 0.592, 20.214], [2.875, 1.823, 17.77], [5.824, 9.767, 23.771], [0.592, 4.614, 19.624], [6.309, 7.158, 18.6], [4.073, 3.221, 23.399], [6.234, 8.305, 11.509], [6.819, 0.351, 17.289], [9.14, 9.182, 13.669], [1.907, 2.487, 16.117], [2.506, 3.61, 11.553], [4.655, 9.494, 16.151], [4.53, 7.902, 19.2], [5.926, 5.386, 19.905], [2.792, 1.561, 14.356], [0.961, 5.662, 14.12], [7.77, 3.999, 14.541], [10.03, 4.463, 15.607], [2.534, 10.098, 15.154], [4.626, 5.738, 15.972], [8.042, 0.245, 15.014], [6.508, 9.237, 14.852], [4.544, 1.474, 16.0], [7.279, 7.564, 13.744], [10.234, 2.287, 16.801], [3.717, 5.623, 17.98]]}, "structure_after_r2SCAN": {"cell_angstrom": [10.5, 10.5, 29.0], "elements": "O O O O O Si O Si O O O O Si O Si O Si O Si O O O O Si O Si Si Si O Si O O O Si O Si Si O Si Si O O Si O O Si O Si O O O O O O O Si Si O O O O Si O O O O O O Si O O Si O O O O Hf O Hf Hf Hf Hf O O O O O O O Hf O O O O O O Hf O Hf Hf O O O O O O Hf O O O O Hf O Hf O O O Hf O Hf O O O O Hf O O O O O Hf Hf Hf O O Hf Hf O O Hf O Hf Hf Hf O O O O O Y O O Y Y Y O O Y Y O O Y Y O", "tags": "11101000101010011001111111101001000111111101001000110011101000000100001011211122222121222121112122121111212211212121222222112212221211111211211211111111111111111111", "positions_angstrom": [[3.96, 2.073, 10.032], [2.553, 7.758, 9.896], [5.436, 6.669, 13.658], [7.817, 4.798, 7.942], [10.502, 3.631, 12.169], [1.522, 1.25, 6.191], [5.402, 3.393, 7.685], [4.64, 0.647, 6.322], [5.591, 0.085, 12.695], [2.52, 8.545, 5.371], [4.163, 4.509, 9.722], [1.077, 5.396, 6.672], [4.243, 0.67, 9.325], [9.558, 6.74, 7.903], [8.636, 4.002, 6.786], [9.229, 1.14, 9.048], [2.522, 8.0, 11.496], [3.071, 0.876, 6.077], [10.462, 2.067, 8.545], [3.755, 8.968, 11.942], [1.112, 8.683, 11.9], [7.484, 6.836, 9.481], [4.88, 4.8, 11.886], [9.669, 5.036, 11.649], [9.594, 10.38, 11.378], [10.011, 8.934, 12.049], [5.235, 9.464, 11.57], [1.106, 8.886, 6.089], [8.277, 5.044, 12.458], [4.436, 5.568, 5.69], [0.708, 10.421, 5.628], [0.708, 2.528, 9.945], [4.964, 9.688, 5.689], [10.241, 6.297, 6.484], [1.336, 2.779, 5.586], [6.423, 1.49, 12.292], [4.275, 5.823, 12.914], [7.337, 1.272, 10.944], [4.162, 3.493, 11.04], [8.51, 0.377, 10.25], [2.92, 6.653, 12.348], [9.452, 5.076, 10.034], [2.011, 4.146, 6.218], [7.862, 9.528, 9.597], [1.316, 8.785, 7.715], [4.153, 4.334, 8.17], [1.613, 1.495, 12.502], [5.995, 3.208, 6.161], [0.04, 7.7, 5.706], [4.352, 5.691, 7.311], [10.698, 6.133, 12.191], [5.112, 2.455, 12.144], [7.597, 3.036, 6.055], [9.241, 5.176, 5.816], [2.886, 10.272, 9.204], [1.231, 2.679, 11.492], [7.642, 8.144, 10.374], [9.753, 3.099, 7.527], [7.455, 1.786, 13.478], [5.626, 4.54, 5.296], [3.855, 8.33, 7.61], [4.02, 8.399, 5.98], [4.667, 7.1, 5.244], [5.421, 1.825, 5.557], [1.115, 1.322, 7.736], [5.237, 10.198, 10.166], [2.792, 3.655, 7.571], [5.012, 0.698, 7.907], [2.661, 8.774, 8.632], [3.067, 4.83, 5.176], [3.535, 5.01, 14.144], [8.626, 5.834, 8.872], [5.236, 2.597, 18.001], [7.841, 2.265, 18.501], [3.018, 1.776, 23.387], [6.616, 3.823, 15.637], [4.645, 9.418, 19.351], [8.085, 8.401, 18.504], [8.268, 8.174, 22.96], [3.016, 5.588, 21.865], [1.268, 8.175, 22.963], [1.268, 2.924, 22.962], [8.268, 6.701, 21.572], [10.025, 0.063, 19.582], [1.267, 9.426, 21.378], [8.674, 5.969, 15.027], [1.268, 1.452, 21.573], [6.519, 7.029, 23.386], [1.268, 4.176, 21.38], [10.148, 5.75, 16.352], [10.016, 9.468, 23.334], [4.362, 10.162, 17.531], [1.351, 5.652, 17.69], [8.952, 7.878, 11.312], [10.017, 1.776, 23.386], [10.05, 5.23, 19.842], [4.768, 8.174, 22.964], [8.267, 1.451, 21.572], [6.757, 2.061, 16.683], [6.517, 5.588, 21.864], [6.361, 7.114, 16.326], [2.854, 3.044, 18.698], [1.22, 8.434, 17.592], [2.862, 8.312, 19.456], [3.017, 7.027, 23.389], [1.688, 0.679, 17.679], [6.517, 0.338, 21.862], [10.018, 7.027, 23.388], [6.383, 0.038, 19.731], [3.025, 5.441, 19.753], [4.766, 4.174, 21.381], [1.406, 9.807, 19.127], [8.267, 9.425, 21.376], [2.984, 6.905, 18.049], [4.766, 9.424, 21.379], [10.646, -0.193, 15.581], [3.015, 9.469, 23.337], [3.017, 0.339, 21.863], [1.268, 6.702, 21.573], [10.018, 0.339, 21.861], [6.518, 1.778, 23.387], [6.517, 4.22, 23.339], [8.748, 2.078, 15.728], [8.523, 5.451, 17.679], [8.268, 2.923, 22.963], [4.768, 1.452, 21.574], [3.458, 7.602, 16.239], [4.767, 6.7, 21.576], [8.265, 4.175, 21.379], [3.015, 4.218, 23.339], [8.52, 4.047, 19.157], [10.018, 5.588, 21.864], [8.121, -0.151, 18.828], [0.833, 6.952, 15.157], [10.355, 3.267, 18.218], [1.525, 8.824, 15.668], [4.599, 4.121, 19.174], [10.017, 4.217, 23.336], [3.099, 0.296, 19.787], [3.543, 1.527, 17.298], [6.518, 9.469, 23.336], [1.274, 4.29, 19.209], [6.975, 6.858, 18.146], [4.768, 2.923, 22.964], [6.398, 8.3, 11.458], [7.475, 0.091, 16.906], [9.501, 8.833, 13.555], [2.517, 2.211, 15.672], [2.581, 3.645, 11.627], [5.133, 9.136, 15.71], [5.201, 7.619, 18.733], [6.59, 5.106, 19.497], [3.382, 1.265, 13.908], [1.393, 5.24, 13.683], [8.373, 3.769, 14.326], [10.616, 4.16, 15.28], [3.069, 9.823, 14.78], [5.144, 5.45, 15.64], [8.541, -0.01, 14.802], [6.96, 9.074, 14.505], [5.084, 1.26, 15.67], [7.704, 7.278, 13.616], [10.883, 1.973, 16.419], [4.383, 5.319, 17.625]]}, "run_times": ["melt and quench of 2 cells with the learned potential PET-MAD, 64 runs (164 atoms): 2,638 to 8,267 s each on 4 vCPUs (AMD EPYC, Intel Xeon).", "r²SCAN relaxation, 128 runs (164 atoms): 107 to 719 s each on 16 vCPUs (AMD EPYC, Intel Xeon).", "HSE06 single point, 4 runs (164 atoms): 399 to 619 s each on 16 vCPUs (AMD EPYC, Intel Xeon)."]}